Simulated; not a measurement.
{"material": "amorphous Al₀.₉Mg₀.₁O₁.₄₅ on 4H-SiC", "family": "amorphous insulators on GaN and silicon carbide", "design": {"channel": "4H-SiC", "host": "Al", "guest": "Mg", "share": 0.1, "nitrogen": 0}, "what": "band alignment of amorphous Al₀.₉Mg₀.₁O₁.₄₅ on 4H-SiC(0001)", "method": "The line-up is the mean of 10 stacks in r²SCAN, and the insulator's edges are the median of 6 vibrating cells in dielectric-dependent PBE0. All were quenched with the learned potential PET-MAD. The channel's edges are HSE06's, with spin–orbit coupling. The code is our DFT code, but for the channel's lattice and spin–orbit shift and the permittivity, which are VASP's. The interfaces are abrupt, with no interlayer. A stack has a gap if r²SCAN gives it over 0.3 eV at its one k-point. The others are averaged in, and the barriers are unsound if they are the majority. VASP is version 6.6.1, in our patched build r9 for the channel, and our patched build r10 for the permittivity. Stacks and cells of the glass are tested by their structures, with limits of our own, and those that fail are left out of the means. A stack fails if no chain of bonds leads through its insulator, if it holds a molecule of N₂, or if it partly crystallised. A cell of the glass fails for either of the last two reasons, and also counts as partly crystallised if neighbouring cations' bond-order vectors q₆ overlap by over 0.5 on average. One with a bond between two anions is also run in r²SCAN on 2×2×2 k-points, and fails unless it has a gap of at least 0.5 eV there. Any that fail several tests are counted under only one. The method's own check against measurements was made without these tests. PET-MAD gives forces in two ways, as the gradient of its energy and by a quicker direct prediction, which needn't agree with it. The glass alone was quenched with the gradient. The stacks, and the glasses in the method's own check against measurements, were quenched with the direct forces. On average, the middles of the stacks' films are 88% as dense as the glass. The optical permittivity is from r²SCAN in VASP.", "check_against_measurements": {"summary": "Barriers for holes were compared with 18 photoemission values from three groups, mostly of simple oxides on GaN. A change of insulator within one group's values was 0.63 eV off, against 1.03 eV for predicting no change, but among the metal oxides alone it was hardly better than predicting no change. Barriers for electrons failed the same check (1.6 eV off, no better than no change), and oxynitrides, the interface's own dipole and the other properties are unchecked.", "properties": {"barrier for holes": {"bar": "missed, with an error in a change of 0.63 eV, where 0.5 was allowed and predicting no change gives 1.03", "least_change_taken_as_resolved": "0.65 eV"}}, "failed": {"barrier for electrons": "an error in a change of 1.63 eV, against a bar of 0.50 and 1.60 for predicting no change"}}, "known_limit": "Against 12 measured cases on GaN and SiC, ten of this method's conduction edges were within about 0.8 eV, as often high as low. MgO's was about 3 eV too low, and that of an oxide of Al and Ti 1.5 eV too high. So a change in the barrier for electrons between insulators was no better than predicting none.", "caveats": ["By our own rule, a cell is partly crystallised if its cations' strongest Bragg peak is over half a perfect crystal's. Glassy ones have 0.15 to 0.4 of it, and some lie between.", "The hybrid's gaps of these glasses can miss those of real films by about 2 eV either way. Silica's is 9.9 eV against a measured 8.9 (Afanas'ev and Stesmans, 2000), and MgO's barriers on GaN are 2.3 eV for holes and 0.1 for electrons, against a measured 1.2 and 2.8 (Supardan and colleagues, 2019)."], "against_photoemission": "This very pair wasn't compared. In the check's Al₂O₃ on 4H-SiC, the insulator's conduction edge over the channel's valence edge is 0.82 eV below one group's measured value, and the barrier for holes is 0.71 eV above one group's measured value. This design may miss by another amount.", "percent_of_stacks_with_a_gap": 100.0, "channel_gap_ev": 3.137, "values": {"electron_barrier_ev": 0.776, "hole_barrier_ev": 3.167, "insulator_gap_ev": 7.08, "density_g_cm3": 3.007, "optical_permittivity": 2.719}, "standard_errors_of_sampling": {"electron_barrier_ev": 0.134, "hole_barrier_ev": 0.14, "insulator_gap_ev": 0.058, "density_g_cm3": 0.056, "optical_permittivity": 0.028}, "tests_of_the_structures": {"stacks": {"calculated": 10, "passed": 10}, "cells_of_the_glass": {"calculated": 6, "passed": 6}}, "definitions": "The barrier for holes is the channel's valence edge less the insulator's, and that for electrons is the insulator's conduction edge less the channel's. By our own rule, the glass's valence edge passes over one filled level for every 20 anions, which in oxides usually puts it 0.2 to 0.7 eV under the highest, and with nitrogen can put it further. Its conduction edge passes over up to as many empty levels that are spread over fewer than ten atoms.", "run_times": ["r²SCAN and HSE06 on the channel's crystal in our DFT code (8 atoms): 8 s on 16 vCPUs (Intel Xeon).", "melt and quench of the insulator on the channel with PET-MAD, 10 runs (300 atoms): 1,338 to 4,413 s each on 16 vCPUs (AMD EPYC).", "r²SCAN relaxation of the stack in our DFT code, 10 runs (396 atoms): 213 to 450 s each on 16 vCPUs (Intel Xeon).", "melt, quench and vibrations of the glass with PET-MAD, on its energy's gradient, 6 runs (125 atoms): 2,507 to 2,859 s each on 4 vCPUs (Intel Xeon).", "r²SCAN relaxation of the glass in our DFT code, 6 runs (125 atoms): 58 to 301 s each on 16 vCPUs (AMD EPYC, Intel Xeon).", "levels of the glass in our DFT code, once with HSE06 and twice with dielectric-dependent PBE0, 6 runs (125 atoms): 125 to 426 s each on 16 vCPUs (AMD EPYC, Intel Xeon)."]}